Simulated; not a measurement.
{"formula": "RhCu2", "space_group": "Cm", "property": "plasma frequency and Fermi velocity", "method": {"name": "r²SCAN", "program": "The DFT code and BoltzTraP2 26.3.1", "known_error": "In our tests on 28 metals, its plasma frequencies missed the measured ones by 13% in the median and were mostly too high, most of all in the magnets Fe and FeSn, at 1.7 and 2.6 times the measured."}, "notes": ["BoltzTraP2 interpolated the bands from 2998 irreducible k-points. The sums over the Fermi surface are at 300 K, without spin–orbit coupling. The plasma frequency is Drude's, unscreened. All electrons are taken to have one mean free path λ, which isn't calculated. Correlations that make electrons heavier are left out.", "These are the figures of the magnetic order that is given, and can change much with that order."], "caution": "The crystal's structure or ground state is in some doubt; see the notes after the results.", "structure": {"cell": {"a": 9.587, "b": 2.62, "c": 6.172, "beta": 105.83}, "sites": [["Rh", "2a", 0, 0, 0], ["Rh", "2a", 0.3366, 0, 0.6617], ["Cu", "2a", 0.0583, 0, 0.5959], ["Cu", "2a", 0.3858, 0, 0.272], ["Cu", "2a", 0.6682, 0, 0.3288], ["Cu", "2a", 0.7181, 0, 0.9371]], "relaxed_in": "r²SCAN", "starting_structure": "a calculated one from the Alexandria database"}, "values": {"plasma_frequency_eV": 4.51, "rms_fermi_velocity_1e5_m_per_s": 4.41, "resistivity_times_mean_free_path_1e-16_ohm_m2": 11.8, "lowest_plasma_frequency_eV": 2.41, "highest_plasma_frequency_eV": 5.77, "resistivity_times_mean_free_path_along_best_axis_1e-16_ohm_m2": 7.32, "resistivity_times_mean_free_path_along_worst_axis_1e-16_ohm_m2": 34.6}, "ground_state": {"method": "r²SCAN", "program": "dft", "energy_above_hull_meV_per_atom": 46, "magnetic_order": "antiferromagnetic"}, "notes_on_the_results": {"notes": ["The plasma frequency is 5.77 eV along b, 4.68 at 26° from [101] and 2.41 along [10−1], with a root mean square of 4.51. On their own k-mesh, these sums have 0.50 states per eV and atom at the Fermi level.", "The resistivity times λ is 7.32 × 10⁻¹⁶ Ω m² along b, 11.4 at 26° from [101] and 34.6 along [10−1], with a harmonic mean of 11.8.", "The remaining notes are on the crystal's structure and ground state.", "Another structure of this formula, one from Alexandria in space group P-3m1, lies 11 meV per atom below the crystal.", "DFT often gives a metal weak moments that the real one lacks, so this one's may not be real."]}, "run_times": {"this_property": ["r²SCAN single point with band energies, 18 runs (12 atoms, 576 k-points, spin-polarised): from 35 s (bands at 211 k-points) to 2.7 min (bands at 333 k-points) on 16 vCPUs, summing to 28 min.", "BoltzTraP2, band interpolation and Boltzmann transport, 4 runs (12 atoms, 22 bands): from 9 s (132 irreducible k-points) to 51 s (2,998 irreducible k-points) on 4 vCPUs (Intel Xeon), summing to 86 s.", "Together these used 7.6 vCPU-hours."]}}